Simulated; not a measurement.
{"formula": "SrAu3Sb", "space_group": "Cmcm", "property": "electric field gradients and quadrupole couplings", "method": {"name": "r²SCAN+rVV10", "program": "dft", "known_error": "These runs use's own PAW data, which differ from the ground state's."}, "notes": ["The gradients are for atoms at rest. Vzz is the tensor's principal value of largest size. A coupling is the size of eQVzz/h, for the isotope's tabulated quadrupole moment Q (Stone, IAEA, INDC(NDS)-0833, 2021). A site's number counts its element's sites in the structure's order.", "Spin–orbit coupling is left out, which can move the gradients at and beside Au and Sb. In our tests it moved some heavy elements' by next to nothing, and Bi's in Bi₂Se₃ by over half."], "caution": "Some of these results are doubtful; see the notes after them.", "structure": {"cell": {"a": 6.564, "b": 11.1, "c": 6.563}, "sites": [["Sr", "4c", 0, 0.2501, 0.25], ["Au", "4c", 0, 0.8399, 0.25], ["Au", "8e", 0.2111, 0, 0], ["Sb", "4c", 0, 0.606, 0.25]], "relaxed_in": "r²SCAN+rVV10", "starting_structure": "a calculated one from the Alexandria database"}, "values": {"sites": {"Sr": {"Vzz_1e21_V_per_m2": -1.57, "asymmetry": 0.06, "isotope": "87Sr", "quadrupole_coupling_size_MHz": 11.6, "highest_NQR_line_MHz": 1.92}, "Au1": {"Vzz_1e21_V_per_m2": 21.1, "asymmetry": 0.89, "Vzz_axis": "along a", "isotope": "197Au", "quadrupole_coupling_size_MHz": 279, "highest_NQR_line_MHz": 157}, "Au2": {"Vzz_1e21_V_per_m2": -12.8, "asymmetry": 0.87, "Vzz_axis": "along a (towards a neighbouring Au)", "isotope": "197Au", "quadrupole_coupling_size_MHz": 169, "highest_NQR_line_MHz": 94.4}, "Sb": {"Vzz_1e21_V_per_m2": 4.0, "asymmetry": 0.36, "isotope": "121Sb", "quadrupole_coupling_size_MHz": 52.5, "highest_NQR_line_MHz": 15.4}}}, "ground_state": {"method": "r²SCAN+rVV10", "program": "dft", "energy_above_hull_meV_per_atom": 78, "magnetic_order": "none"}, "notes_on_the_results": {"notes": ["By Löwdin's projections in the DFT code, Au1's d orbitals hold 9.70 electrons, and dxy + dx²−y² − (dxz + dyz)/2 − dz² is −0.03, with z along the axis of Vzz; Au2's d orbitals hold 9.71 electrons, and dxy + dx²−y² − (dxz + dyz)/2 − dz² is +0.03, with z along the axis of Vzz. These counts move charge from anions to cations, so they compare only between sites with like neighbours, and to about 0.03 electron. A positive imbalance makes Vzz more positive, but uneven p orbitals, which aren't counted, often outweigh it.", "The gradient at Au1 and Au2 is less sure than the known error says. Those of linear gold(I) were 11 to 38% too small, and those of square-planar gold(III) up to 1.9 mm/s off, most of all where the measured one is near zero.", "At Sr and Sb, a coarser mesh of k-points may change the gradient by up to a quarter, or by 0.04 × 10²¹ V/m² where it is small.", "Where the asymmetry is near 1, Vzz's sign and axis say little."]}, "run_times": {"this_property": ["r²SCAN+rVV10 single point with electric field gradients (10 atoms, 1,680 k-points): 40 s on 16 vCPUs (Intel Xeon).", "r²SCAN+rVV10 single point with electric field gradients on a coarser k-mesh as a check (10 atoms, 768 k-points): 61 s on 4 vCPUs (Intel Xeon).", "r²SCAN+rVV10 single point (10 atoms, 384 k-points): 22 s on 16 vCPUs (AMD EPYC).", "Together these used 21 vCPU-minutes."]}}